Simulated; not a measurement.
{"material": "amorphous SiO₂/largely crystalline HfO₂ with an oxide layer of 50% Mg and 50% Ti", "family": "dipole layers between amorphous silica and largely crystalline hafnia", "design": {"dopant": "Mg", "codopant": "Ti", "share": 50}, "added_cations_1e14_per_cm2": {"Mg": 3.63, "Ti": 3.63}, "method": "Learned potentials made this structure. NEP89 quenched the two films, and PET-MAD relaxed them, and then, with every mass set to 25 u, melted the middle of the stack at 5000 K, held it at 3200 K for 4.5 ps, cooled it to 1400 K in 9 ps and then to 100 K, and relaxed it. r²SCAN at 500 eV (PAW, Γ point, dipole correction) then relaxed it for up to 12 steps, towards 0.12 eV/Å. Atoms tagged 0 stayed where the potentials put them, and those tagged 2 moved as one body. The undoped stacks' and crystalline oxides' values were calculated beforehand in the DFT code, with the same PAW files. A threshold shift is the vacuum step of a blank, which is the same stack with a layer of HfO₂, less this stack's.", "check_against_measurements": "This method missed its check: for six elements, differences between mean shifts were 0.32 V off, where 0.25 was allowed and predicting no change gives 0.44. That supports a large change's direction, and not its size. The other quantities are unchecked. Measured with Ti alone, in other stacks: about +0.25 V for 1 nm of its oxide (Maeng et al., Applied Physics Letters 96, 082905, 2010).", "limits": "There is no silicon channel, gate metal or fixed charge, and the layer was put at the interface by hand. The potentials have no explicit long-range electrostatics. PET-MAD's energies favour large dipoles more than r²SCAN's do, so it probably exaggerates differences between layers. The slab's free faces can set its gap. The melt's height is fixed by an assumed volume for each oxide, which the added thickness mostly repeats.", "note": "This is one small glass. Its step scatters from glass to glass by 0.6 to 1.2 V, depending on the layer, so only the mean of many is a prediction. A state's shares are as the DFT code divides it among the atoms, and another division would give other shares.", "zero_of_the_shifts": "The blank only adds HfO₂ to HfO₂, which should shift nothing, yet its vacuum step lies 0.26 ± 0.05 V from that of the stack with no layer, for an unknown cause. So the zero of these shifts is unsure by about that much, and those from the blank were mostly more negative than the measured ones. This layer's mean shift is negative from the blank and positive from the stack with no layer, so the calculation doesn't show which way it moves a threshold.", "threshold_shift_of_all_cells_V": {"mean": -0.203, "standard_error": 0.084, "cells": 128, "mean_from_the_stack_with_no_layer": 0.062}, "r2SCAN": {"vacuum_step_hafnia_less_silica_eV": -1.264, "slab_gap_eV": 3.281, "highest_filled_state_shares": {"O": 0.94, "Si": 0.03, "Hf": 0.01, "Ti": 0.01, "Mg": 0.01}, "lowest_empty_state_shares": {"O": 0.23, "Si": 0.0, "Hf": 0.02, "Ti": 0.74, "Mg": 0.01}, "threshold_shift_V": 0.491, "largest_force_left_eV_per_angstrom": 0.061, "dopants": {"Mg": {"effective_coordination_number": 4.32, "oxygen_bond_angstrom": 2.028, "share_of_its_oxygens_on_Si": 0.44, "share_of_its_oxygens_on_Hf": 0.62}, "Ti": {"effective_coordination_number": 4.22, "oxygen_bond_angstrom": 1.854, "share_of_its_oxygens_on_Si": 0.44, "share_of_its_oxygens_on_Hf": 0.61}}, "Si_O_Si_bridges": 40, "oxygens_on_one_Si": 16, "O_O_bonds": 0}, "structure_from_the_learned_potentials": {"cell_angstrom": [10.5, 10.5, 29.0], "elements": "O O O O O O Si O O O O Si O Si O O O O O O Si Si O O O Si O O Si Si O O Si O O O Si Si O O O Si O Si O Si O O O O O Si Si Si O O Si Si O Si O Si O Si O O O Si O O O Si O O O Hf O O O Hf Hf Hf O O O Hf Hf O O O O O O O O O O O Hf O O Hf O Hf O Hf O O Hf Hf O O Hf O O Hf Hf Hf O O O O O Hf Hf Hf O O O O O O Hf O O O Hf Hf O O Hf Hf O O O O Ti Ti Mg O Ti O O O O O O Ti Mg Mg O Mg O O", "tags": "10001101011011010100010001101011110100110100101110011000110110110010001012112222121121221212222111111221211221212112211222212111121221121112221211111111111111111111", "positions_angstrom": [[10.293, 3.629, 12.624], [0.661, 9.747, 8.428], [6.392, 0.08, 6.163], [7.056, 6.276, 8.053], [1.135, 1.909, 11.05], [6.636, 4.468, 10.069], [3.548, 4.322, 8.675], [0.538, 1.878, 16.719], [1.014, 5.761, 5.805], [2.621, 8.068, 9.197], [4.141, 9.239, 19.793], [2.032, 4.522, 6.104], [3.265, 7.405, 11.651], [6.456, 9.403, 10.195], [0.21, 8.219, 6.31], [8.636, 2.084, 9.694], [8.786, 9.761, 7.153], [3.435, 5.556, 9.738], [6.623, 9.384, 8.577], [3.448, 2.837, 9.322], [7.683, 5.137, 8.984], [4.351, 8.513, 12.132], [4.848, 4.446, 7.706], [6.923, 8.059, 6.228], [3.56, 4.6, 5.452], [10.454, 5.717, 9.683], [5.216, 4.209, 12.524], [0.083, 6.417, 8.216], [1.939, 9.528, 9.394], [8.781, 2.547, 8.177], [7.245, 8.101, 10.788], [2.341, 3.99, 11.956], [9.627, 2.712, 16.616], [2.119, 8.765, 15.142], [0.452, 0.403, 6.05], [1.352, 0.221, 13.469], [10.4, 6.648, 6.606], [6.131, 1.59, 6.73], [0.423, 4.188, 10.018], [8.128, 8.178, 13.204], [1.228, 3.154, 5.655], [0.888, 3.494, 11.441], [7.602, 1.926, 7.29], [0.953, 1.858, 6.616], [1.012, 6.558, 10.6], [5.069, 4.354, 6.099], [8.856, 5.794, 9.954], [4.949, 9.267, 10.8], [9.244, 0.938, 11.949], [2.431, 1.623, 7.226], [10.278, 2.245, 7.67], [2.597, 10.01, 14.314], [8.015, 1.544, 11.061], [3.51, 1.493, 8.418], [5.62, 2.829, 5.779], [5.017, 1.381, 7.884], [7.098, 7.366, 12.252], [6.607, 4.334, 11.73], [8.871, 6.285, 6.12], [2.591, 6.847, 10.294], [1.278, 9.619, 10.874], [7.275, 6.494, 6.461], [7.328, 5.738, 12.255], [8.047, 9.23, 14.492], [2.263, 4.556, 7.716], [8.531, 4.134, 8.045], [6.97, 0.359, 10.755], [10.399, 9.663, 6.982], [6.222, 5.468, 5.706], [3.064, 0.186, 9.227], [8.228, 0.286, 14.325], [7.186, 9.444, 7.042], [2.385, 6.56, 17.709], [4.101, 10.213, 23.536], [0.729, 6.577, 19.802], [9.27, 8.265, 19.439], [9.338, 2.566, 21.534], [7.598, 7.773, 23.49], [7.603, 10.216, 23.538], [5.849, 3.814, 23.118], [5.906, 2.652, 19.321], [7.6, 1.156, 22.013], [0.538, 1.372, 19.735], [7.677, 1.438, 19.924], [4.099, 2.52, 23.485], [0.743, 0.065, 18.185], [4.104, 6.4, 22.012], [9.35, 0.036, 21.724], [2.339, 5.632, 14.167], [4.098, 4.964, 23.544], [0.633, 3.91, 19.563], [2.344, 2.56, 21.533], [0.604, 4.96, 23.548], [9.346, 7.814, 21.532], [5.852, 0.037, 21.721], [5.843, 1.106, 18.016], [0.25, 5.88, 15.849], [6.652, 8.766, 15.239], [2.42, 2.822, 19.386], [7.609, 6.62, 19.83], [8.699, 1.852, 17.637], [5.853, 9.065, 23.11], [5.846, 2.564, 21.53], [4.206, 4.891, 17.337], [7.599, 4.965, 23.548], [9.295, 2.776, 19.473], [6.085, 3.995, 17.655], [0.594, 2.518, 23.488], [9.348, 3.815, 23.122], [5.726, 7.928, 19.459], [5.852, 5.284, 21.728], [4.045, 6.706, 19.926], [7.6, 6.404, 22.018], [5.261, 8.842, 17.53], [7.417, 9.108, 19.377], [2.354, 9.062, 23.111], [0.604, 6.398, 22.015], [3.412, 4.193, 13.585], [9.503, 4.121, 17.608], [2.36, 7.809, 21.526], [7.593, 2.522, 23.491], [4.108, 7.771, 23.484], [9.352, 5.288, 21.736], [2.407, 7.916, 19.394], [4.1, 1.151, 22.01], [0.728, 5.394, 18.124], [9.433, 6.799, 17.945], [9.445, 9.753, 17.975], [2.642, 1.431, 17.895], [0.609, 7.768, 23.482], [4.108, 1.435, 19.904], [2.352, 5.282, 21.726], [9.351, 9.067, 23.116], [1.841, 3.024, 14.52], [4.43, 6.49, 15.853], [0.602, 10.209, 23.541], [7.54, 5.365, 18.188], [4.144, 0.02, 18.272], [7.665, 3.947, 19.623], [2.348, 0.034, 21.722], [0.599, 1.15, 22.015], [2.35, 3.814, 23.118], [0.641, 9.122, 19.699], [5.853, 7.813, 21.526], [2.373, 9.4, 17.914], [5.801, 6.446, 17.998], [9.277, 6.934, 16.07], [5.829, 7.542, 16.309], [8.881, 2.042, 13.638], [3.136, 0.728, 15.328], [0.595, 0.446, 11.87], [9.337, 3.198, 15.135], [7.552, 6.316, 16.187], [3.996, 3.595, 15.748], [4.132, 3.892, 19.211], [5.579, 7.657, 12.776], [7.449, 2.837, 11.977], [2.52, 2.352, 16.008], [0.441, 4.449, 14.313], [2.375, 6.964, 15.587], [2.21, 3.99, 17.524], [7.667, 0.242, 18.255], [9.286, 8.562, 15.403], [3.74, 9.577, 13.187]]}, "structure_after_r2SCAN": {"cell_angstrom": [10.5, 10.5, 29.0], "elements": "O O O O O O Si O O O O Si O Si O O O O O O Si Si O O O Si O O Si Si O O Si O O O Si Si O O O Si O Si O Si O O O O O Si Si Si O O Si Si O Si O Si O Si O O O Si O O O Si O O O Hf O O O Hf Hf Hf O O O Hf Hf O O O O O O O O O O O Hf O O Hf O Hf O Hf O O Hf Hf O O Hf O O Hf Hf Hf O O O O O Hf Hf Hf O O O O O O Hf O O O Hf Hf O O Hf Hf O O O O Ti Ti Mg O Ti O O O O O O Ti Mg Mg O Mg O O", "tags": "10001101011011010100010001101011110100110100101110011000110110110010001012112222121121221212222111111221211221212112211222212111121221121112221211111111111111111111", "positions_angstrom": [[10.386, 3.533, 12.567], [0.661, 9.747, 8.428], [6.392, 0.08, 6.163], [7.056, 6.276, 8.053], [1.184, 1.836, 10.962], [6.652, 4.449, 10.058], [3.548, 4.322, 8.675], [0.78, 1.766, 16.64], [1.014, 5.761, 5.805], [2.632, 8.055, 9.168], [4.433, 9.082, 19.686], [2.032, 4.522, 6.104], [3.312, 7.375, 11.625], [6.494, 9.373, 10.183], [0.21, 8.219, 6.31], [8.643, 2.052, 9.678], [8.786, 9.761, 7.153], [3.46, 5.558, 9.726], [6.623, 9.384, 8.577], [3.448, 2.837, 9.322], [7.683, 5.137, 8.984], [4.417, 8.467, 12.082], [4.848, 4.446, 7.706], [6.923, 8.059, 6.228], [3.56, 4.6, 5.452], [10.474, 5.696, 9.674], [5.307, 4.148, 12.488], [0.083, 6.417, 8.216], [1.952, 9.514, 9.374], [8.781, 2.547, 8.177], [7.282, 8.05, 10.723], [2.419, 3.899, 11.891], [9.864, 2.581, 16.523], [2.233, 8.664, 15.048], [0.452, 0.403, 6.05], [1.415, 0.172, 13.441], [10.4, 6.648, 6.606], [6.131, 1.59, 6.73], [0.462, 4.165, 9.982], [8.262, 8.153, 13.075], [1.228, 3.154, 5.655], [0.966, 3.421, 11.369], [7.602, 1.926, 7.29], [0.953, 1.858, 6.616], [1.035, 6.536, 10.591], [5.069, 4.354, 6.099], [8.875, 5.769, 9.954], [4.982, 9.223, 10.75], [9.3, 0.894, 11.908], [2.431, 1.623, 7.226], [10.278, 2.245, 7.67], [2.675, 9.936, 14.237], [8.058, 1.501, 11.047], [3.51, 1.493, 8.418], [5.62, 2.829, 5.779], [5.017, 1.381, 7.884], [7.176, 7.336, 12.196], [6.692, 4.301, 11.709], [8.871, 6.285, 6.12], [2.608, 6.841, 10.273], [1.308, 9.551, 10.866], [7.275, 6.494, 6.461], [7.395, 5.707, 12.241], [8.279, 9.138, 14.409], [2.263, 4.556, 7.716], [8.531, 4.134, 8.045], [7.009, 0.311, 10.779], [10.399, 9.663, 6.982], [6.222, 5.468, 5.706], [3.064, 0.186, 9.227], [8.441, 0.203, 14.314], [7.186, 9.444, 7.042], [2.643, 6.417, 17.582], [4.4, 10.043, 23.407], [1.013, 6.432, 19.688], [9.56, 8.118, 19.324], [9.636, 2.396, 21.405], [7.896, 7.603, 23.361], [7.902, 10.046, 23.41], [6.147, 3.644, 22.989], [6.192, 2.487, 19.183], [7.899, 0.985, 21.884], [0.828, 1.218, 19.614], [7.971, 1.263, 19.799], [4.398, 2.35, 23.356], [1.036, -0.1, 18.068], [4.402, 6.23, 21.883], [9.649, -0.134, 21.596], [2.498, 5.548, 14.084], [4.397, 4.793, 23.415], [0.906, 3.764, 19.454], [2.642, 2.39, 21.404], [0.902, 4.79, 23.419], [9.644, 7.644, 21.404], [6.151, -0.133, 21.592], [6.123, 0.941, 17.885], [0.474, 5.736, 15.765], [6.923, 8.641, 15.194], [2.692, 2.671, 19.276], [7.898, 6.457, 19.703], [8.93, 1.715, 17.52], [6.152, 8.895, 22.982], [6.145, 2.393, 21.401], [4.472, 4.745, 17.222], [7.897, 4.795, 23.419], [9.575, 2.613, 19.361], [6.352, 3.841, 17.523], [0.892, 2.348, 23.36], [9.646, 3.645, 22.994], [6.017, 7.769, 19.337], [6.151, 5.114, 21.599], [4.338, 6.536, 19.783], [7.899, 6.233, 21.889], [5.511, 8.671, 17.424], [7.704, 8.948, 19.236], [2.653, 8.892, 22.982], [0.903, 6.227, 21.887], [3.526, 4.09, 13.512], [9.768, 3.979, 17.519], [2.658, 7.639, 21.397], [7.892, 2.352, 23.362], [4.406, 7.601, 23.355], [9.651, 5.118, 21.607], [2.702, 7.757, 19.272], [4.399, 0.981, 21.882], [0.992, 5.251, 18.019], [9.719, 6.666, 17.841], [9.74, 9.594, 17.837], [2.911, 1.284, 17.788], [0.908, 7.598, 23.354], [4.399, 1.275, 19.779], [2.651, 5.112, 21.597], [9.65, 8.896, 22.987], [1.998, 2.924, 14.456], [4.68, 6.345, 15.738], [0.9, 10.039, 23.412], [7.818, 5.196, 18.069], [4.422, -0.132, 18.169], [7.938, 3.782, 19.498], [2.647, -0.136, 21.593], [0.898, 0.98, 21.886], [2.648, 3.644, 22.989], [0.932, 8.978, 19.572], [6.152, 7.642, 21.397], [2.671, 9.24, 17.8], [6.089, 6.288, 17.868], [9.537, 6.83, 15.972], [6.088, 7.382, 16.208], [9.004, 1.983, 13.593], [3.279, 0.619, 15.233], [0.649, 0.398, 11.838], [9.541, 3.098, 15.066], [7.839, 6.164, 16.067], [4.21, 3.468, 15.623], [4.414, 3.724, 19.084], [5.662, 7.643, 12.739], [7.524, 2.808, 11.953], [2.721, 2.246, 15.928], [0.607, 4.347, 14.225], [2.628, 6.876, 15.489], [2.481, 3.851, 17.428], [7.953, 0.082, 18.114], [9.556, 8.434, 15.224], [3.813, 9.551, 13.108]]}, "run_times": ["melt and quench of 2 cells with the learned potential PET-MAD, 64 runs (164 atoms): 3,174 to 5,339 s each on 4 vCPUs (AMD EPYC, Intel Xeon).", "r²SCAN relaxation, 128 runs (164 atoms): 105 to 850 s each on 16 vCPUs (AMD EPYC, Intel Xeon).", "HSE06 single point, 4 runs (164 atoms): 424 to 1,184 s each on 16 vCPUs (AMD EPYC, Intel Xeon)."]}